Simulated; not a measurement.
{"formula": "La3Pd4", "space_group": "R-3", "property": "surface energy and work function", "of": {"face": "(1 1 -2 0)", "termination": "half a plane of Pd, with La at 0.89 Å, Pd at 1.15 Å, La at 1.77 Å, Pd at 2.38 Å, La at 2.65 Å, 2 Pd at 3.53 Å, La at 4.40 Å and Pd at 4.67 Å beneath it as cut"}, "method": {"name": "r²SCAN on a slab", "program": "dft", "known_error": "In our r²SCAN tests, work functions were 0.2 eV too low on average and up to 0.7 (37 faces of 16 crystals), and five elements' mean surface energies within 21% of measurement; compounds' are untested."}, "notes": ["The surface stress is rough: in our test on one face of a metal, it went from 0.8 to 1.9 N/m with the mesh and the thickness.", "The cut leaves half of one plane on each side, and a face that ends in a whole plane can have very different values.", "The cut breaks 25.5 La–Pd (2.93 to 3.40 Å), 12.8 Pd–Pd (2.94 to 3.03 Å) and 4.3 La–La (3.65 Å) bonds per nm², for the two new faces together.", "The slab is bare and stoichiometric. A learned potential (PET-OMat) chose its cut and starting positions, from which r²SCAN relaxed it. A reconstruction may have been missed, and no other thickness was tried."], "values": {"surface_energy_J_per_m2": 0.98, "work_function_eV": 3.29, "tensile_surface_stress_averaged_over_directions_N_per_m": 0.6, "outer_atoms_move_out_from_slab_middle_A": {"Pd": -0.75}}, "structure": {"cell": {"a": 14.001, "c": 5.817}, "sites": [["La", "18f", 0.042, 0.209, 0.2394], ["Pd", "3a", 0, 0, 0], ["Pd", "3b", 0, 0, 0.5], ["Pd", "18f", 0.0523, 0.4441, 0.3863]], "relaxed_in": "r²SCAN", "starting_structure": "a calculated one from the Materials Project", "slab": {"atoms": 28, "thickness_A": 14.0, "surface_cell": {"a": 5.82, "b": 8.31, "gamma": 76.5}}}, "ground_state": {"method": "r²SCAN", "program": "dft", "energy_above_hull_meV_per_atom": 8, "magnetic_order": "none"}, "notes_on_the_results": {"notes": ["Relaxing forms new Pd–Pd bonds of 2.93 Å in place of severed ones.", "Another cut of this face gives 1.02 J/m², as the mean of its two sides."]}, "run_times": {"this_property": ["The learned potential PET-OMat, first guess at the structure, which DFT may not use (14 atoms): 8 s on 4 vCPUs (AMD EPYC).", "The learned potential PET-OMat, screening and relaxations of candidate slabs, 3 runs (at most 112 atoms): from 53 s (1 face) to 7.9 min (13 faces) on 16 vCPUs, summing to 11 min.", "r²SCAN relaxation in a fixed cell, 2 runs (cell with vacuum): 7 s (28 atoms, 35 k-points, 5 steps) and 9 s (56 atoms, 14 k-points, 6 steps) on one H100 GPU.", "r²SCAN relaxation in a fixed cell, 4 runs (cell with vacuum): from 86 s (28 atoms, 35 k-points, 5 steps) to 11 min (56 atoms, 15 k-points, 11 steps) on 16 vCPUs (Intel Xeon), summing to 19 min.", "r²SCAN single point, 2 runs: 7 s (14 atoms, 750 k-points) and 8 s (56 atoms, 30 k-points, cell with vacuum) on one H100 GPU.", "r²SCAN single point, 6 runs: from 73 s (28 atoms, 70 k-points, cell with vacuum) to 4.2 min (28 atoms, 364 k-points) on 16 vCPUs, summing to 15 min.", "r²SCAN single point, 2 runs: 3.7 min (28 atoms, 70 k-points, cell with vacuum) and 8.8 min (14 atoms, 700 k-points) on 4 vCPUs (Intel Xeon).", "Together these used 13 vCPU-hours and 31 s of an H100.", "These runs were for 6 cuts of its faces together."]}}